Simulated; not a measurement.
{"formula": "C17H19NO2S", "space_group": "Cc", "property": "effective masses", "method": {"name": "r²SCAN+rVV10 without spin–orbit coupling or phonons, as the bare bands' conductivity masses, averaged over each edge's carriers at 300 K", "program": "The DFT code and BoltzTraP2 26.3.1"}, "notes": ["A carrier's mass is the harmonic mean over directions.", "The distance to the next band is the least at one k-point, among the states within 0.1 eV of the edge.", "A density-of-states mass gives the effective density of states at 300 K, and can lie under the conductivity mass where a band isn't parabolic.", "Values are capped at 50 mₑ. A heavier mass is only rough, and the interpolation's noise can make it far too light.", "Coordinates of k are in the reciprocal axes of the conventional cell.", "The remaining notes are on the crystal's structure and ground state.", "In a crystal of molecules, the gap in r²SCAN+rVV10 was typically 35 to 45% narrower than by G₀W₀ in our tests."], "caution": "Some of these results are doubtful; see the notes after them.", "values": {"electron_mass_mₑ": 26, "electron_masses_by_direction_mₑ": {"at 5° from c": 16, "along b": 34, "at 5° from the normal to the bc plane": 47}, "electron_density_of_states_mass_mₑ": 11, "effective_density_of_conduction_states_at_300_K_per_cm3": 9.3e+20, "conduction_bottom_at": "near k = (0, 0.17, 0)", "distance_to_the_next_conduction_band_eV": 0.0, "hole_mass_mₑ": "over 50", "hole_masses_by_direction_mₑ": {"at 13° from c": 47, "along b": "over 50", "at 13° from the normal to the bc plane": "over 50"}, "hole_density_of_states_mass_mₑ": 19, "effective_density_of_valence_states_at_300_K_per_cm3": 2e+21, "valence_top_at": "near k = (0, 0.17, 0)", "distance_to_the_next_valence_band_eV": 0.0}, "structure": {"cell": {"a": 13.004, "b": 13.963, "c": 8.969, "beta": 115.54}, "sites": [["C", "4a", 0, 0.0485, 0], ["C", "4a", 0.0026, 0.1366, 0.7695], ["C", "4a", 0.0228, 0.2908, 0.2399], ["C", "4a", 0.1073, 0.1772, 0.8687], ["C", "4a", 0.106, 0.0883, 0.1043], ["C", "4a", 0.1516, 0.4208, 0.7222], ["C", "4a", 0.1581, 0.1528, 0.0357], ["C", "4a", 0.1713, 0.0769, 0.2782], ["C", "4a", 0.2135, 0.4243, 0.9094], ["C", "4a", 0.2685, 0.1312, 0.3415], ["C", "4a", 0.3313, 0.0793, 0.6377], ["C", "4a", 0.3503, 0.1403, 0.5129], ["C", "4a", 0.3914, 0.2077, 0.864], ["C", "4a", 0.4124, 0.1065, 0.8141], ["C", "4a", 0.4398, 0.2003, 0.5621], ["C", "4a", 0.449, 0.4271, 0.3343], ["C", "4a", 0.4762, 0.2743, 0.8348], ["H", "4a", 0.0462, 0.2035, 0.4512], ["H", "4a", 0.0509, 0.441, 0.2611], ["H", "4a", 0.0892, 0.379, 0.448], ["H", "4a", 0.1075, 0.2707, 0.254], ["H", "4a", 0.1464, 0.2277, 0.8169], ["H", "4a", 0.1452, 0.0314, 0.3534], ["H", "4a", 0.1529, 0.4133, 0.9629], ["H", "4a", 0.2503, 0.4954, 0.9494], ["H", "4a", 0.2439, 0.0881, 0.6234], ["H", "4a", 0.2802, 0.3702, 0.957], ["H", "4a", 0.304, 0.2308, 0.7899], ["H", "4a", 0.3409, 0.0033, 0.615], ["H", "4a", 0.3664, 0.4569, 0.2543], ["H", "4a", 0.4077, 0.2077, 0.9939], ["H", "4a", 0.4147, 0.0515, 0.9015], ["H", "4a", 0.4348, 0.338, 0.7639], ["H", "4a", 0.4529, 0.2467, 0.4748], ["H", "4a", 0.4615, 0.3443, 0.1399], ["H", "4a", 0.4583, 0.4999, 0.5507], ["O", "4a", 0.0778, 0.4847, 0.6507], ["O", "4a", 0.1758, 0.355, 0.6466], ["N", "4a", 0.0293, 0.3844, 0.3228], ["S", "4a", 0.2846, 0.1971, 0.1866]], "relaxed_in": "r²SCAN+rVV10", "starting_structure": "a measured one from the Crystallography Open Database"}, "ground_state": {"method": "r²SCAN+rVV10", "program": "dft", "energy_above_hull_meV_per_atom": 142, "magnetic_order": "none"}, "notes_on_the_results": {"notes": ["Holes, whose edge lies at a point near k = (0, 0.17, 0): 47.1 mₑ at 13° from c, 59 along b and 160 at 13° from the normal to the bc plane, with a harmonic mean of 68. Their density-of-states mass, with all bands and valleys, is 18.8 mₑ. At the edge's own wavevector, the next band lies 0.05 eV lower. Among the states within 0.1 eV of the edge, that vertical distance falls to zero.", "A check of the slopes at some points suggests that the interpolation makes the holes about 13% too heavy."], "on_the_method": {"known_error": "We have no test on crystals of molecules or on bands as narrow as its electrons' and holes', whose masses depend strongly on the functional, and whose real carriers often hop as small polarons."}}, "run_times": {"this_property": ["r²SCAN+rVV10 single point with band energies, 5 runs (80 atoms, 12 k-points): from 20 s (bands at 1 k-point) to 5.4 min (bands at 320 k-points) on 16 vCPUs (Intel Xeon), summing to 13 min.", "BoltzTraP2, band interpolation and Boltzmann transport (80 atoms, 8 bands, 66 irreducible k-points): 2 s on 4 vCPUs (Intel Xeon).", "Together these used 3.4 vCPU-hours."]}}